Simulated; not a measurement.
{"formula": "Ba6N3HCl2", "space_group": "P-3m1", "property": "lattice thermal conductivity", "of": {"temperature_K": 600}, "method": {"name": "the phonons' Boltzmann equation with three-phonon, four-phonon and isotope scattering, and wave-like tunnelling between branches, on forces from r²SCAN+rVV10", "program": "The DFT code, phono3py 4.13 and FourPhonon 1.3, with our own scripts for the force constants", "known_error": "In our tests near 300 K, some in PBEsol, crystals that were too anharmonic for this method or had imaginary modes came out at 0.3 to 4 times the measured value."}, "notes": ["The crystal is taken as perfectly ordered, and any mixing of its elements on one kind of site, as in a solid solution, would usually lower the conductivity, and greatly if their masses differ widely.", "An element's sites are numbered in the order in which the structure lists them.", "Wavevectors q are in the reciprocal axes of the conventional cell.", "The remaining notes are on the crystal's structure and ground state.", "The gap in r²SCAN+rVV10 is typically 20 to 30% too narrow, by our tests."], "caution": "Some of these results are doubtful; see the notes after them.", "values": {"conductivity_W_per_m_K": null}, "structure": {"cell": {"a": 4.046, "c": 22.015}, "sites": [["Ba", "2c", 0, 0, 0.2792], ["Ba", "2d", "1/3", "2/3", 0.0672], ["Ba", "2d", "1/3", "2/3", 0.5861], ["N", "1a", 0, 0, 0], ["N", "2d", "1/3", "2/3", 0.346], ["H", "1b", 0, 0, 0.5], ["Cl", "2d", "1/3", "2/3", 0.8268]], "relaxed_in": "r²SCAN+rVV10", "starting_structure": "a calculated one, made by putting other elements into a structure from the Materials Project or the Crystallography Open Database and relaxing it with the learned potential PET-OMat"}, "ground_state": {"method": "r²SCAN+rVV10", "program": "dft", "energy_above_hull_meV_per_atom": 7, "magnetic_order": "none"}, "notes_on_the_results": {"notes": ["The conductivity isn't settled, since in displacements as large as thermal motion's at 600 K the cubic forces are 30.7% of the harmonic ones, and we trust force constants of the lattice at rest only up to 30%. The fitted force constants give no imaginary phonon.", "Its phonons' widths are on average 23.4% of their frequencies, counting none as over 100%, where we trust this perturbation theory only up to 8%. Without four-phonon scattering, whose calculated rates are unsure once they are so high, the mean width would be 14.8%. The solution itself came to 0.86 W/(m K), as a mean over directions. That and the figures below may be far off, and count as no values. In our tests, crystals that were too anharmonic mostly came out at 0.4 to 0.9 times their measured conductivities, but CuI at 4 times. The force constants were fitted to the forces in 90 randomly displaced supercells, with Born charges found by perturbation theory with r²SCAN.", "By direction, the solution came to 1.03 W/(m K) in the plane of a and b, and 0.52 along c.", "The heat capacity is 1.55 MJ/(m³ K). In displacements as large as classical thermal motion's, the cubic forces are 31% of the harmonic ones. The strongest bonds set that figure, which says little of a loosely held atom. Over all the modes, most of which carry little heat, the phonons' widths are on average 23.4% of their frequencies, and would be 14.8% without four-phonon scattering. Four-phonon collisions make 22% of the scattering of those that carry the heat.", "Half of the heat is carried by phonons below 50 cm⁻¹, and nine tenths below 270, in a spectrum that reaches 799 and whose widest gap runs from 427 to 493. Half is carried by free paths of over 1.7 nm, in modes that hold 4.1% of the heat capacity. Half is carried by phonons that are faster than 1.9 km/s, and half by those that live longer than 1.1 ps. These medians follow whichever modes still carry the heat, so more scattering can raise them.", "By frequency, in steps of 50 cm⁻¹ from zero, the shares of the heat are 50, 28, 5, 2, 4, 4 and 4%, with 4% above 350. By branch, counted from the lowest at each wavevector, the first 6 carry 15, 13, 12, 5, 4 and 5%, and the other 30 together 46%.", "These are the 8 modes with the largest shares of the heat on this mesh of 675 wavevectors, each with its number of equivalent wavevectors, its frequency, speed and lifetime, and their joint share: branch 3 at q = (1/15, 0, 0), ×6, 24 cm⁻¹, 3.7 km/s, 5.8 ps, 3.9%; branch 2 at q = (0, 1/15, 1/3), ×6, 16 cm⁻¹, 1.9 km/s, 23 ps, 3.3%; branch 3 at q = (0, 0, 1/3), ×2, 19 cm⁻¹, 3.5 km/s, 17 ps, 3.1%; branch 1 at q = (1/15, 0, 0), ×6, 13 cm⁻¹, 2.1 km/s, 14 ps, 2.9%; branch 2 at q = (1/15, 0, 0), ×6, 13 cm⁻¹, 2.2 km/s, 12 ps, 2.7%; branch 1 at q = (1/15, 0, 1/3), ×6, 17 cm⁻¹, 2.1 km/s, 13 ps, 2.3%; branch 6 at q = (0, 1/15, 1/3), ×6, 32 cm⁻¹, 3.5 km/s, 3.1 ps, 1.5%; branch 1 at q = (0, 1/15, 1/3), ×6, 13 cm⁻¹, 1.5 km/s, 14 ps, 1.3%. The modes nearest Γ also stand for the longer waves that the mesh misses, so their shares, and those of the lowest frequencies, depend on the mesh. The four-phonon rates are sampled at random, so the lifetime and share of a mode that is scattered mostly that way can be far off.", "It would be 18% higher without four-phonon scattering, the same with one isotope of each element, and the same by relaxation times. Tunnelling between modes gives 45% of it, or 0.38 W/(m K), which is left out of the shares of the heat above. Our own correction for the longest sound waves, which phono3py's mesh samples poorly, gives 5% of the conductivity. In grains of 100 nm, whose walls scatter every phonon, it is 0.82 W/(m K), or 95% as much. That includes 0.38 W/(m K) of tunnelling, which was calculated again with the walls' scattering added to the modes' widths. Of the heat in those grains, tunnelling aside, half is carried below 57 cm⁻¹ and nine tenths below 287, and the lowest three branches carry 35%. With tunnelling, the conductivity within such a grain is 0.99 W/(m K) along a, 0.99 along b and 0.47 along c. Tunnelling isn't calculated again for the mean values without four-phonon scattering and with one isotope of each element, but is held at 0.38 W/(m K).", "By the fitted force constants, the lowest optical mode at Γ is 24 cm⁻¹, moving the atoms mostly perpendicular to c, with 96% of its kinetic energy on Ba (54% on Ba3 and 42% on Ba1); and the lowest mode of the waves that double the cell, at A, is 15 cm⁻¹, moving the atoms mostly perpendicular to c, with 89% of its kinetic energy on Ba (48% on Ba2 and 22% on Ba1). Under 40 cm⁻¹ the fit can be off by tens of cm⁻¹, and can hide a weak instability. A mode can be low because its atoms are heavy, so these shares needn't show which atom is held most loosely.", "At 600 K its phonons are strongly damped. Heat then also shifts their frequencies, which is left out, and can change the value by a third or more. Hydrogen's zero-point motion is large, and its effect on the force constants is left out. In our test, r²SCAN gave LiH 1.5 times its measured conductivity, and NaH 3 times a pressed pellet's.", "A separate calculation of its harmonic spectrum, by frozen waves, found no imaginary mode at its own wavevectors."]}, "run_times": {"this_property": ["Drawing of randomly displaced supercells: 1 s on 4 vCPUs (AMD EPYC).", "r²SCAN+rVV10 single point, 94 runs: from 6 s (36 atoms, 9 k-points) to 37 s (48 atoms, 8 k-points) on 16 vCPUs, summing to 27 min.", "r²SCAN DFPT permittivity and Born charges with their ground state (12 atoms, 144 k-points, further k-points of its own for the field's response): 23 s on 16 vCPUs (Intel Xeon).", "phono3py and FourPhonon, phonon Boltzmann transport with three-phonon scattering and randomly sampled four-phonon processes, after a fit of force constants to given forces (12 atoms, 675 three-phonon q-points): 3.1 min on 16 vCPUs (Intel Xeon).", "Together these used 8.0 vCPU-hours."]}}